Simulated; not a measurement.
{"material": "amorphous Sc₀.₇Si₀.₃O₁.₆₅ on Si", "family": "amorphous insulators on silicon, germanium and other cubic channels", "design": {"channel": "Si", "host": "Sc", "guest": "Si", "share": 0.3, "nitrogen": 0}, "what": "one cell of amorphous Sc₀.₇Si₀.₃O₁.₆₅", "formula": "Sc28O66Si12", "method": "Quenched from the melt with the learned potential PET-MAD, which also gave the vibrations, and relaxed with its cell in r²SCAN (our DFT code). The gap with vibrations is from one snapshot, so its difference from the gap at rest is noisy. A gap is at Γ. It passes over one filled level for every 20 anions, and up to as many empty ones that are spread over fewer than ten atoms. The number of empty levels that are passed over is 0 in r²SCAN, 0 in HSE06, and in dielectric-dependent PBE0 0 at rest and 1 in the snapshot. So those four gaps may not all end on the same level. With no empty level passed over in each, and the same filled ones, the gaps would be 4.55, 5.84, 6.91 and 6.60 eV. Our DFT code is version 0.2.0, and VASP is version 6.6.1, in our patched build r10. PET-MAD gives forces in two ways, as the gradient of its energy and by a quicker direct prediction, which needn't agree with it. This cell was quenched with the gradient, and the glasses in the method's own check against measurements with the direct forces. The optical permittivity is from r²SCAN in VASP.", "check_against_measurements": {"summary": "This method failed its check, against internal photoemission from one group on 12 channels and photoemission from seven groups on silicon. Between channels, a change in the insulator's conduction edge over the channel's valence edge was 0.68 eV off (root mean square), where 0.5 was allowed and predicting no change gives 0.70. A change of insulator was 0.69 eV off for electrons, against 0.64, and 0.87 for holes, against 0.92. Without silica, both were about twice as far off as predicting no change. Against internal photoemission, the conduction edges of insulators other than silica lay 0.5 eV too low on silicon, on average, and 0.5 eV too high on germanium. Barriers for holes were 0.7 eV too high on average, and Al₂O₃'s and HfO₂'s on silicon 0.9 to 2.3 eV too high. Nine of the alloy channels weren't compared, SiGe among them. The channel's gap, which the barrier for electrons subtracts, is unchecked, as are the density, the permittivity and the bonds.", "properties": {}}, "caveats": ["By our own rule, a cell is partly crystallised if its cations' strongest Bragg peak is over half a perfect crystal's. Glassy ones have 0.15 to 0.4 of it, and some lie between.", "The hybrid's gaps of these glasses can miss those of real films by about 2 eV either way. Silica's is 9.9 eV against a measured 8.9 (Afanas'ev and Stesmans, 2000)."], "quench_ps": 14.1, "partly_crystallised": false, "density_g_cm3": 3.372, "optical_permittivity_zz": 3.588, "gap_ev": {"r2scan": 4.555, "hse06": 5.839, "dielectric_dependent_pbe0": 6.912, "dielectric_dependent_pbe0_with_vibrations": 6.678}, "cations": {"Sc": {"anions_around": 6.0, "median_bond_angstrom": 2.12}, "Si": {"anions_around": 4.083, "median_bond_angstrom": 1.627}}, "largest_force_left_ev_angstrom": 0.043, "structure_from_learned_potential": {"lattice_angstrom": [[10.953, 0.0, 0.0], [0.0, 10.953, 0.0], [0.0, 0.0, 10.953]], "sites_fractional": [["O", 0.2116, 0.9813, 0.9873], ["Si", 0.6721, 0.8974, 0.493], ["O", 0.0822, 0.6601, 0.1715], ["O", 0.3388, 0.902, 0.4804], ["Sc", 0.6466, 0.935, 0.9301], ["Sc", 0.0643, 0.6907, 0.7234], ["Sc", 0.3135, 0.5647, 0.6644], ["Sc", 0.6159, 0.9874, 0.2076], ["Sc", 0.8104, 0.4141, 0.3587], ["Sc", 0.919, 0.9723, 0.3969], ["O", 0.4693, 0.9751, 0.9961], ["O", 0.2645, 0.605, 0.3531], ["O", 0.9721, 0.5038, 0.3078], ["O", 0.5089, 0.653, 0.3257], ["O", 0.5557, 0.5045, 0.158], ["O", 0.4364, 0.5823, 0.8182], ["O", 0.5045, 0.1888, 0.8303], ["Sc", 0.8717, 0.7733, 0.0257], ["O", 0.0038, 0.8778, 0.1282], ["O", 0.7902, 0.0409, 0.2682], ["O", 0.8071, 0.3651, 0.5305], ["O", 0.969, 0.101, 0.0405], ["O", 0.4402, 0.393, 0.6504], ["Sc", 0.37, 0.093, 0.9057], ["O", 0.8707, 0.4687, 0.7477], ["O", 0.5624, 0.2153, 0.512], ["O", 0.0667, 0.0682, 0.3253], ["O", 0.2805, 0.5173, 0.1132], ["O", 0.9136, 0.2536, 0.3107], ["O", 0.3442, 0.2461, 0.4838], ["O", 0.2213, 0.8526, 0.223], ["O", 0.2473, 0.7647, 0.9434], ["Sc", 0.7882, 0.6491, 0.7815], ["Si", 0.0547, 0.217, 0.3117], ["Si", 0.2109, 0.2915, 0.5345], ["Si", 0.5255, 0.6839, 0.8851], ["O", 0.6178, 0.3703, 0.9697], ["O", 0.0463, 0.6194, 0.5453], ["O", 0.0651, 0.8708, 0.8043], ["Si", 0.1974, 0.8823, 0.8701], ["O", 0.3285, 0.3267, 0.2418], ["Sc", 0.3635, 0.7638, 0.3666], ["Si", 0.7609, 0.4136, 0.6609], ["O", 0.54, 0.2604, 0.1657], ["O", 0.4595, 0.6988, 0.0214], ["O", 0.7182, 0.0552, 0.8075], ["O", 0.9829, 0.98, 0.5723], ["Sc", 0.5841, 0.6061, 0.4946], ["Sc", 0.4849, 0.3786, 0.8311], ["O", 0.7557, 0.5831, 0.4133], ["Si", 0.9839, 0.1854, 0.9165], ["Sc", 0.3576, 0.8549, 0.0795], ["Sc", 0.2886, 0.5773, 0.9478], ["O", 0.6755, 0.5383, 0.6539], ["O", 0.0263, 0.4567, 0.0692], ["Sc", 0.1246, 0.5198, 0.4231], ["Si", 0.0824, 0.7958, 0.227], ["O", 0.4235, 0.0884, 0.2677], ["Sc", 0.216, 0.3466, 0.0676], ["O", 0.4117, 0.6629, 0.5523], ["O", 0.1506, 0.5418, 0.8146], ["Sc", 0.1105, 0.0365, 0.6804], ["Si", 0.9754, 0.5563, 0.1656], ["O", 0.7366, 0.997, 0.5836], ["O", 0.3322, 0.3897, 0.9191], ["O", 0.587, 0.9704, 0.396], ["Sc", 0.9977, 0.4566, 0.8848], ["Sc", 0.6146, 0.125, 0.6653], ["O", 0.1197, 0.3035, 0.4147], ["O", 0.7973, 0.8407, 0.8696], ["Sc", 0.1142, 0.0393, 0.1336], ["O", 0.7869, 0.8401, 0.418], ["O", 0.8478, 0.6255, 0.1349], ["Sc", 0.5927, 0.6934, 0.1635], ["Sc", 0.8279, 0.1729, 0.1548], ["Si", 0.4034, 0.2108, 0.19], ["Sc", 0.3952, 0.4998, 0.2657], ["Sc", 0.8591, 0.9446, 0.7235], ["Sc", 0.8904, 0.6941, 0.4728], ["O", 0.5265, 0.8123, 0.8126], ["O", 0.6857, 0.3045, 0.7305], ["O", 0.4778, 0.842, 0.2141], ["O", 0.4813, 0.013, 0.6313], ["Sc", 0.4097, 0.8378, 0.6452], ["O", 0.9405, 0.6454, 0.8904], ["O", 0.5003, 0.4356, 0.4235], ["Sc", 0.4338, 0.0583, 0.4568], ["O", 0.2781, 0.9679, 0.7738], ["O", 0.8671, 0.2766, 0.9309], ["O", 0.0998, 0.2777, 0.9163], ["O", 0.2155, 0.4352, 0.5659], ["Sc", 0.6971, 0.2149, 0.9023], ["O", 0.6952, 0.842, 0.0973], ["O", 0.2431, 0.734, 0.6959], ["O", 0.6593, 0.6338, 0.914], ["O", 0.5991, 0.7891, 0.5591], ["Si", 0.4695, 0.329, 0.5194], ["O", 0.8783, 0.7528, 0.6541], ["O", 0.7478, 0.3533, 0.1827], ["Si", 0.617, 0.3782, 0.1172], ["O", 0.6896, 0.0949, 0.0505], ["O", 0.3275, 0.1814, 0.0642], ["O", 0.168, 0.1959, 0.632], ["O", 0.0126, 0.8047, 0.3577], ["O", 0.1165, 0.2285, 0.1791], ["O", 0.9785, 0.0961, 0.7973]]}, "structure_after_r2scan": {"lattice_angstrom": [[10.948, 0.009, 0.024], [0.009, 10.954, -0.19], [0.024, -0.19, 10.893]], "sites_fractional": [["O", 0.2181, 0.9771, 0.9784], ["Si", 0.6717, 0.8945, 0.4891], ["O", 0.0862, 0.6623, 0.1689], ["O", 0.3367, 0.9027, 0.4845], ["Sc", 0.6478, 0.9369, 0.9298], ["Sc", 0.0545, 0.6869, 0.7275], ["Sc", 0.3141, 0.5607, 0.6746], ["Sc", 0.6077, 0.991, 0.2077], ["Sc", 0.8131, 0.4163, 0.3571], ["Sc", 0.9104, 0.975, 0.4017], ["O", 0.4728, 0.9757, 0.9995], ["O", 0.2653, 0.6082, 0.357], ["O", 0.9744, 0.5131, 0.3105], ["O", 0.5062, 0.6598, 0.3328], ["O", 0.5585, 0.5109, 0.1619], ["O", 0.4366, 0.577, 0.8246], ["O", 0.5078, 0.1865, 0.8293], ["Sc", 0.8649, 0.7709, 0.0258], ["O", 0.9982, 0.8757, 0.1248], ["O", 0.78, 0.0469, 0.273], ["O", 0.8077, 0.3611, 0.5262], ["O", 0.9633, 0.1029, 0.037], ["O", 0.4378, 0.3935, 0.6527], ["Sc", 0.3718, 0.088, 0.9054], ["O", 0.8732, 0.4698, 0.7424], ["O", 0.5616, 0.2152, 0.511], ["O", 0.0548, 0.0655, 0.3205], ["O", 0.2831, 0.5132, 0.1191], ["O", 0.9179, 0.2603, 0.302], ["O", 0.3437, 0.2448, 0.4841], ["O", 0.2164, 0.8597, 0.221], ["O", 0.243, 0.7605, 0.9514], ["Sc", 0.7834, 0.6488, 0.7788], ["Si", 0.0556, 0.2132, 0.3072], ["Si", 0.209, 0.2896, 0.5347], ["Si", 0.5245, 0.6819, 0.8896], ["O", 0.6166, 0.3712, 0.971], ["O", 0.0528, 0.6258, 0.5465], ["O", 0.0671, 0.8692, 0.7976], ["Si", 0.2101, 0.8585, 0.8448], ["O", 0.3267, 0.328, 0.2492], ["Sc", 0.3574, 0.7719, 0.3585], ["Si", 0.7615, 0.4116, 0.6584], ["O", 0.5416, 0.2699, 0.1721], ["O", 0.4563, 0.6985, 0.0252], ["O", 0.7197, 0.0526, 0.8038], ["O", 0.986, 0.9738, 0.5723], ["Sc", 0.5816, 0.6077, 0.4983], ["Sc", 0.4828, 0.3736, 0.833], ["O", 0.7555, 0.5822, 0.4176], ["Si", 0.9833, 0.1857, 0.9148], ["Sc", 0.3524, 0.8596, 0.075], ["Sc", 0.2874, 0.5758, 0.9563], ["O", 0.6738, 0.5351, 0.6553], ["O", 0.0286, 0.4567, 0.0689], ["Sc", 0.1288, 0.5194, 0.4244], ["Si", 0.0789, 0.7998, 0.2245], ["O", 0.4308, 0.0932, 0.2672], ["Sc", 0.2173, 0.3427, 0.0673], ["O", 0.4106, 0.6612, 0.569], ["O", 0.1498, 0.5421, 0.813], ["Sc", 0.1139, 0.0333, 0.6799], ["Si", 0.9784, 0.5597, 0.1666], ["O", 0.7443, 0.9982, 0.5731], ["O", 0.328, 0.3887, 0.9179], ["O", 0.5823, 0.9627, 0.395], ["Sc", 0.9969, 0.4544, 0.8829], ["Sc", 0.6217, 0.1263, 0.6606], ["O", 0.119, 0.2995, 0.4145], ["O", 0.7971, 0.8401, 0.8682], ["Sc", 0.1103, 0.0323, 0.1205], ["O", 0.7842, 0.8342, 0.4097], ["O", 0.8508, 0.627, 0.1366], ["Sc", 0.5877, 0.6995, 0.1672], ["Sc", 0.823, 0.1714, 0.1578], ["Si", 0.4064, 0.2153, 0.1928], ["Sc", 0.3967, 0.5008, 0.2697], ["Sc", 0.8624, 0.9422, 0.7228], ["Sc", 0.8938, 0.6945, 0.4674], ["O", 0.525, 0.8076, 0.8162], ["O", 0.688, 0.3043, 0.7293], ["O", 0.4696, 0.8443, 0.2146], ["O", 0.4891, 0.0129, 0.6287], ["Sc", 0.4158, 0.8406, 0.6477], ["O", 0.9377, 0.6445, 0.888], ["O", 0.4993, 0.4362, 0.4268], ["Sc", 0.4332, 0.0582, 0.4589], ["O", 0.2861, 0.9667, 0.767], ["O", 0.8693, 0.2814, 0.9228], ["O", 0.1024, 0.2728, 0.9168], ["O", 0.2155, 0.4345, 0.5674], ["Sc", 0.6984, 0.2154, 0.9009], ["O", 0.6904, 0.8441, 0.0984], ["O", 0.2472, 0.7469, 0.7247], ["O", 0.6603, 0.6367, 0.9186], ["O", 0.6019, 0.7908, 0.5625], ["Si", 0.4686, 0.3291, 0.5194], ["O", 0.8755, 0.7497, 0.6525], ["O", 0.7504, 0.357, 0.1805], ["Si", 0.6187, 0.3833, 0.1191], ["O", 0.6881, 0.0977, 0.0478], ["O", 0.3373, 0.1861, 0.0624], ["O", 0.1662, 0.1947, 0.6305], ["O", 0.0101, 0.8084, 0.3559], ["O", 0.1252, 0.2183, 0.1772], ["O", 0.978, 0.0938, 0.7943]]}, "run_times": ["r²SCAN and HSE06 on the channel's crystal in our DFT code (8 atoms): 26 s on 16 vCPUs (Intel Xeon).", "melt and quench of the insulator on the channel with PET-MAD, 10 runs (226 atoms): 924 to 1,342 s each on 16 vCPUs (AMD EPYC).", "r²SCAN relaxation of the stack in our DFT code, 10 runs (226 atoms): 119 to 184 s each on 16 vCPUs (AMD EPYC, Intel Xeon).", "melt, quench and vibrations of the glass with PET-MAD, on its energy's gradient, 6 runs (106 atoms): 4,862 to 5,026 s each on 4 vCPUs (AMD EPYC).", "r²SCAN relaxation of the glass in our DFT code, 6 runs (106 atoms): 108 to 220 s each on 16 vCPUs (AMD EPYC, Intel Xeon).", "levels of the glass in our DFT code, once with HSE06 and twice with dielectric-dependent PBE0, 6 runs (106 atoms): 182 to 493 s each on 16 vCPUs (AMD EPYC, Intel Xeon)."]}